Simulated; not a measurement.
{"formula": "La3Pd9PtB2", "space_group": "P-3m1", "property": "orbital make-up of the electronic states", "method": {"name": "r²SCAN, with Löwdin's projections of the states", "program": "our DFT code", "known_error": "In our tests on 61 crystals, our DFT code and VASP agreed within 0.05 eV on a centre and 1 point on a share nine times in ten, but another choice of orbitals often changes a share by 10 to 60% of itself, and typically moves a centre by 0.1 eV, or by 0.3 for an early metal's d and 0.7 for a metal's p."}, "notes": ["Our DFT code projects the states on free atoms' orbitals, made orthogonal by Löwdin's method, and our own script averages over energy, so counts and shares are approximate.", "A shell's centre is the mean energy of the middle 80% of its filled states, over all its element's atoms, and its marks are the means around their 10% and 90% points. Its count includes its share of the bonds, so a formally empty shell has one too.", "Energies are from the Fermi level, and states are counted down to −12 eV, or −17 for La 5d and B 2p. A shell may have gaps between its marks, so its centre is a mean and needn't be a level. Weight in a distant band can pull a mark far out, and the centre too.", "Densities of states are of both spins, and are converged to about 5%, except beside narrow peaks and in dips. Those at the Fermi level are averaged over about 0.1 eV, so beside a steep edge they take in its tail.", "The rest of the states lies in shells that aren't named, such as most elements' outer s, or in no orbital, as between the atoms. Most metals' empty p shells aren't projected on, so their neighbours' counts and shares take in part of that weight.", "The d shell of La is wide enough to take in part of the neighbours' states, so its weight in the filled states and at the Fermi level can be too high.", "The f shell of La is empty in the free atom, so its count is mixed in from other states, and its weight in the filled states and at the Fermi level depends much on the projection.", "These states are calculated without spin–orbit coupling, which would split Pt 5d."], "structure": {"cell": {"a": 5.744, "c": 9.538}, "sites": [["La", "1a", 0, 0, 0], ["La", "2d", "1/3", "2/3", 0.3933], ["Pd", "3e", 0.5, 0, 0], ["Pd", "6i", 0.1657, 0.8343, 0.7256], ["Pt", "1b", 0, 0, 0.5], ["B", "2d", "1/3", "2/3", 0.8545]], "relaxed_in": "r²SCAN", "starting_structure": "a calculated one from the Alexandria database"}, "values": {"filled_shells": {"La 5d": {"electrons_per_atom": 1.9, "centre_eV": -3.12, "lower_mark_eV": -5.2, "upper_mark_eV": -0.7}, "La 4f": {"electrons_per_atom": 0.2, "centre_eV": -2.77, "lower_mark_eV": -4.6, "upper_mark_eV": -0.7}, "Pd 4d": {"electrons_per_atom": 9.2, "centre_eV": -3.49, "lower_mark_eV": -5.4, "upper_mark_eV": -2.0}, "Pt 5d": {"electrons_per_atom": 9.1, "centre_eV": -2.9, "lower_mark_eV": -4.7, "upper_mark_eV": -1.3}, "B 2p": {"electrons_per_atom": 2.4, "centre_eV": -4.57, "lower_mark_eV": -6.5, "upper_mark_eV": -0.8}}, "states_at_the_fermi_level_per_eV_per_atom": 0.31, "mean_states_per_eV_per_atom_in_ranges_from_the_fermi_level": {"−1.5 to 0 eV": 0.4, "−0.3 to 0 eV": 0.23, "0 to 0.3 eV": 0.38, "0 to 1.5 eV": 0.54}, "shares_at_the_fermi_level_percent": {"La 5d": 24, "Pd 4d": 23, "B 2p": 16, "Pt 5d": 7, "La 4f": 3, "the rest": 27}, "states_at_the_fermi_level_per_eV_per_atom_of_its_element": {"La 5d": 0.38, "La 4f": 0.043, "Pd 4d": 0.12, "Pt 5d": 0.31, "B 2p": 0.38}}, "ground_state": {"method": "r²SCAN", "program": "our DFT code", "energy_above_hull_meV_per_atom": 82, "magnetic_order": "none"}, "notes_on_the_results": {"notes": ["Within 1.5 eV of the Fermi level the density of states, per eV and atom and averaged over about 0.1 eV, is highest (0.91) at +1.45 eV. Within 1.5 eV of the Fermi level it is lowest (0.20) at −0.20 eV."]}, "run_times": {"this_property": ["Our DFT code, r²SCAN single point with density of states (15 atoms, 196 k-points, 1,183-point k-mesh for the density of states): 40 s on 16 vCPUs (Intel Xeon)."]}}